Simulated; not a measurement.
{"formula": "SrSc(BO3)2", "space_group": "R-3", "property": "a calculation that gave no result", "of": {"calculation": "magnetocrystalline anisotropy", "settings": {"functional": "r2SCAN", "self-consistent": false}}, "method": {"name": "magnetocrystalline anisotropy, for the crystal as relaxed in r²SCAN", "program": "dft"}, "notes": ["The remaining notes are on the crystal's structure and ground state.", "r²SCAN can give a metal moments that are too large, or that the real one lacks, and can choose the wrong order."], "caution": "The crystal's structure or ground state is in some doubt; see the notes after the results.", "structure": {"cell": {"a": 5.024, "c": 16.76}, "sites": [["Sr", "3a", 0, 0, 0], ["Sc", "3b", 0, 0, 0.5], ["B", "6c", 0, 0, 0.2399], ["O", "18f", 0.0391, 0.4253, 0.9081]], "relaxed_in": "r²SCAN", "starting_structure": "a calculated one from the Alexandria database"}, "ground_state": {"method": "r²SCAN", "program": "dft", "energy_above_hull_meV_per_atom": 101, "magnetic_order": "ferromagnetic", "kind_of_order_is_decided_in_this_method": false}, "notes_on_the_results": {"notes": ["The anisotropy is not settled, since the spins' response to spin–orbit coupling could not be solved.", "The remaining notes are on the crystal's structure and ground state.", "The magnetic order is undecided, since a rougher run with opposed spins, which are slight within the atomic spheres, ended near or below parallel spins and wasn't followed up.", "The crystal's carriers and moments are those of holes in its anions' p bands. A functional without exact exchange spreads such holes too far, and so can a hybrid on the same symmetric structure. A real crystal would probably trap them, on single anions or in bonds between two, and not be a magnetic metal."]}, "run_times": {"this_calculation": ["r²SCAN single point with force-theorem magnetic anisotropy, stopped by an error (10 atoms, 320 k-points, spin-polarised): 27 s on 16 vCPUs (AMD EPYC)."]}}